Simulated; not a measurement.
{"film": "amorphous InGaZnO₄ (cooled at 270 K/ps)", "defect": "one added H", "method": "Plane-wave PAW DFT in VASP 6.6.1, with the potentials In_d, Ga_d_GW, Zn, O and H, at 450 eV, in a periodic amorphous cell of about 72 metal atoms, made self-consistent at the one k-point (¼, ¼, ¼). Each run begins with a rough one in PBEsol, which in a charged cell gives a BRMIX warning, as it starts from neutral atoms. Every run is a single point at a structure that r²SCAN relaxed in our DFT code, in a cell that a learned potential had quenched. A defect's structure is a minimum from a search about one site. It needn't be the lowest there, nor its charge the stable one. The cell has one defect for about 100 O, and a uniform background cancels any charge. Its O are matched to the perfect film's by the least movement, which also names any vacant site, and a distance from the defect is from the nearest of that site and its H. r²SCAN and LAK are meta-GGAs, and HSE06 is a screened hybrid. A hyperfine coupling, as ESR or ENDOR sees it, is between the cell's one unpaired electron and a nucleus, with the atoms at rest, scalar relativity and no spin–orbit coupling. It has an isotropic (Fermi contact) part and a dipolar one, and its principal values include both. The core's polarisation is included for O, and left out for the metals. The nuclear g-factors are 5.586 for ¹H, −0.758 for ¹⁷O, 1.231 for ¹¹⁵In, 1.344 for ⁶⁹Ga and 0.350 for ⁶⁷Zn, from PySCF's table. An atom's spin is that within its own sphere, so the atoms' spins add up to less than one, and H's small sphere holds only about 37% of a neutral H atom's. The spread is the share of the atoms over which the spin lies, by the participation ratio of their spins' sizes. The pattern's standard deviation is that in field of all the ESR lines together, resolved splittings included, from the couplings of all the cell's In, Ga and H, taken as those isotopes, over all directions, at a g of 2 and in a much greater field. It isn't one line's width, and where one nucleus gives most of it, ESR may see separate lines. In, Ga and Zn count as bonded to O within 2.65, 2.35 and 2.5 Å, and to H within 2.45, 2.2 and 2.25, and H to O within 1.3.", "film's_making": "The film is modelled by 8 cubic, periodic and stoichiometric cells of 168 atoms, with no surface and no hydrogen of their own. A learned potential cooled each from a melt, at 270 K/ps from 1,900 to 700 K, at no pressure. r²SCAN relaxed the cells to zero pressure, though a cube keeps a shear stress of about 1 GPa, and aged them: it put a vacancy (neutral, and +2) or a proton at each O, or a hydride beside each metal atom, relaxed, undid that and relaxed again, and kept any form that was over 0.04 eV lower with no O–O or metal–metal bond. A wider search can still find lower ones. A sputtered or ALD film isn't made so, and its structure may differ.", "known_errors": "Such a form is almost never the stable one, and many sites have none. Of about 2,100, 99% lay over the mean of the two neighbouring charges in HSE06, and a neutral H atom by 1.7 to 3.2 eV. In eight small radicals in r²SCAN, each element's largest principal values were on average within 3% of those of PySCF with all electrons. In another, whose spin lies in a p orbital of O, r²SCAN's isotropic part there was 50% too large, and HSE06's 4%. At a Zn with spin in its d shell, the core's term that is left out can exceed the isotropic coupling. In six defects' cells in r²SCAN, four k-points moved the largest isotropic coupling by at most 3%, though in three the gap closed, so a larger cell, which wasn't tried, might not hold the electron so. LAK's and HSE06's values are at r²SCAN's structure, and would differ at their own. No second code has repeated a film.", "lab_check": "Against the largest principal values at ten nuclei, of interstitial Zn in ZnSe, H in CaF₂, muonium in MgO and the radicals ZnH, GaO and InO, HSE06's median miss was 5%, with eight within 30%, which passes our bars of 15% and three quarters. r²SCAN's was 5%, and LAK's 6%. But the only Ga and In among them, in GaO and InO, were 46 and 68% too small in HSE06, 30 and 44% in r²SCAN, and 10 and 12% in LAK. We found no measured coupling of a vacancy, or in a film.", "series": "Hyperfine couplings: added H atoms in amorphous InGaZnO₄ (cooled at 270 K/ps)", "cell": {"name": "cell 3, site 167", "atoms_with_no_defect": "In24 Ga24 Zn24 O96", "side_Å": 13.01, "film's_density_g/cm³": 5.75}, "charge": "0", "hydrogen_is": "H on metal", "about_this_form": ["This form is a minimum in r²SCAN, but not in HSE06. Relaxing it in HSE06 in our DFT code led to another structure, with a move of 1.4 Å and a formation energy about 0.1 eV lower. All values here, HSE06's included, are at r²SCAN's structure."], "electrons": "one fewer than O²⁻, OH⁻, H⁻ and H₂ need, as with a neutral H atom or a hole on O", "spin's_spread": {"r²SCAN": 0.033, "LAK": 0.034, "HSE06": 0.028}, "atom_with_the_most_spin_in_its_sphere": {"r²SCAN": "H 168", "LAK": "H 168", "HSE06": "H 168"}, "nuclei,_which_are_any_H_and_the_atoms_with_the_most_spin_or_contact_density": [{"nucleus": "¹H of atom 168", "neighbours_(and_how_many_O_each_metal_has)": "Zn at 1.83 Å (5 O), Ga at 2.04 Å (4 O); nearest O at 2.30 and 2.33 Å", "spin_in_s,_p_and_d": {"r²SCAN": "0.258 0.001 0.000", "LAK": "0.257 0.001 0.000", "HSE06": "0.282 0.000 0.000"}, "isotropic_coupling_MHz": {"r²SCAN": 996, "LAK": 986, "HSE06": 1072}, "principal_values_MHz": {"r²SCAN": [990, 996, 1001], "LAK": [981, 986, 991], "HSE06": [1066, 1073, 1077]}}, {"nucleus": "¹⁷O of atom 167", "neighbours_(and_how_many_O_each_metal_has)": "Zn at 1.88 Å (4 O), Zn at 1.99 Å (5 O), In at 2.09 Å (6 O), In at 2.21 Å (6 O)", "from_the_defect_Å": 2.34, "moved_from_there_Å": 0.07, "spin_in_s,_p_and_d": {"r²SCAN": "0.004 0.092 0.000", "LAK": "0.004 0.099 0.000", "HSE06": "0.004 0.089 0.000"}, "isotropic_coupling_MHz": {"r²SCAN": -32.0, "HSE06": -30.2}, "principal_values_MHz": {"r²SCAN": [-13.9, -14.1, -68.1], "LAK": [-18.8, -19.2, -73.3], "HSE06": [-12.6, -12.8, -65.2]}}, {"nucleus": "¹⁷O of atom 123", "neighbours_(and_how_many_O_each_metal_has)": "Zn at 1.92 Å (4 O), Zn at 1.97 Å (5 O), Zn at 2.07 Å (5 O), In at 2.13 Å (5 O)", "from_the_defect_Å": 2.47, "in_the_perfect_film": "Zn at 1.92 Å (4 O), Zn at 1.95 Å (5 O), Zn at 2.09 Å (5 O), In at 2.12 Å (5 O)", "moved_from_there_Å": 0.04, "spin_in_s,_p_and_d": {"r²SCAN": "0.003 0.074 0.000", "LAK": "0.003 0.079 0.000", "HSE06": "0.003 0.066 0.000"}, "isotropic_coupling_MHz": {"r²SCAN": -24.0, "HSE06": -23.9}, "principal_values_MHz": {"r²SCAN": [-9.3, -9.6, -53.0], "LAK": [-13.2, -13.7, -56.4], "HSE06": [-10.8, -11.1, -49.8]}}, {"nucleus": "⁶⁷Zn of atom 67", "neighbours": "O at 1.97, 1.99, 2.08, 2.11 and 2.27 Å; H at 1.83 Å; nearest metal Zn at 3.12 Å", "from_the_defect_Å": 1.83, "in_the_perfect_film": "O at 1.95, 1.98, 2.06, 2.09 and 2.29 Å; nearest metal Ga at 3.15 Å", "moved_from_there_Å": 0.12, "spin_in_s,_p_and_d": {"r²SCAN": "-0.011 0.001 0.061", "LAK": "-0.012 -0.001 0.066", "HSE06": "-0.010 0.004 0.051"}, "isotropic_coupling_MHz": {"r²SCAN": -49.7, "LAK": -51.4, "HSE06": -44.9}, "principal_values_MHz": {"r²SCAN": [-36.5, -49.0, -63.5], "LAK": [-37.9, -50.3, -66.0], "HSE06": [-32.0, -45.6, -57.1]}}, {"nucleus": "⁶⁷Zn of atom 64", "neighbours": "O at 1.92, 2.07, 2.07, 2.09 and 2.12 Å; nearest metal Zn at 3.02 Å", "from_the_defect_Å": 4.39, "in_the_perfect_film": "O at 1.92, 2.08, 2.09, 2.09 and 2.13 Å; nearest metal Zn at 3.03 Å", "moved_from_there_Å": 0.01, "spin_in_s,_p_and_d": {"r²SCAN": "-0.001 0.001 0.006", "LAK": "-0.001 0.001 0.007", "HSE06": "-0.001 0.001 0.003"}, "isotropic_coupling_MHz": {"r²SCAN": -4.9, "LAK": -4.9, "HSE06": -3.1}, "principal_values_MHz": {"r²SCAN": [-3.6, -4.6, -6.6], "LAK": [-3.5, -4.5, -6.6], "HSE06": [-2.1, -3.1, -3.9]}}, {"nucleus": "⁶⁷Zn of atom 65", "neighbours": "O at 1.88, 1.96, 2.00 and 2.00 Å; nearest metal In at 3.07 Å", "from_the_defect_Å": 2.68, "in_the_perfect_film": "O at 1.87, 1.96, 2.00 and 2.01 Å; nearest metal In at 3.08 Å", "moved_from_there_Å": 0.05, "spin_in_s,_p_and_d": {"r²SCAN": "-0.002 -0.002 0.001", "LAK": "-0.002 -0.002 0.001", "HSE06": "-0.002 -0.002 0.000"}, "isotropic_coupling_MHz": {"r²SCAN": -7.5, "LAK": -8.6, "HSE06": -7.3}, "principal_values_MHz": {"r²SCAN": [-7.3, -7.4, -7.8], "LAK": [-8.4, -8.5, -8.9], "HSE06": [-7.2, -7.2, -7.5]}}, {"nucleus": "¹¹⁵In of atom 7", "neighbours": "O at 2.02, 2.09, 2.13, 2.24, 2.30 and 2.46 Å; nearest metal Ga at 2.98 Å", "from_the_defect_Å": 3.12, "in_the_perfect_film": "O at 2.02, 2.08, 2.13, 2.25, 2.31 and 2.45 Å; nearest metal Ga at 2.99 Å", "moved_from_there_Å": 0.02, "spin_in_s,_p_and_d": {"r²SCAN": "-0.001 -0.001 0.000", "LAK": "-0.001 -0.001 0.000", "HSE06": "-0.001 -0.001 0.000"}, "isotropic_coupling_MHz": {"r²SCAN": -29.2, "LAK": -34.7, "HSE06": -28.2}, "principal_values_MHz": {"r²SCAN": [-28.6, -28.9, -30.1], "LAK": [-33.8, -34.0, -36.1], "HSE06": [-27.6, -27.9, -29.0]}}, {"nucleus": "⁶⁹Ga of atom 34", "neighbours": "O at 1.81, 1.83, 1.89 and 1.93 Å; H at 2.04 Å; nearest metal Zn at 3.13 Å", "from_the_defect_Å": 2.04, "in_the_perfect_film": "O at 1.79, 1.82, 1.88 and 1.90 Å; nearest metal Zn at 3.07 Å", "moved_from_there_Å": 0.07, "spin_in_s,_p_and_d": {"r²SCAN": "-0.008 -0.004 0.012", "LAK": "-0.008 -0.005 0.011", "HSE06": "-0.008 -0.004 0.012"}, "isotropic_coupling_MHz": {"r²SCAN": -142, "LAK": -142, "HSE06": -156}, "principal_values_MHz": {"r²SCAN": [-132, -144, -150], "LAK": [-131, -144, -150], "HSE06": [-145, -158, -164]}}], "ESR_pattern's_standard_deviation_mT": {"whole": {"r²SCAN": 19.3, "LAK": 19.3, "HSE06": 20.6}, "without_the_nucleus_that_adds_most": {"r²SCAN": 7.6, "LAK": 7.9, "HSE06": 7.7}}, "run_times": ["r²SCAN single point with spin, and hyperfine couplings, in VASP (169 atoms): 2,877 s on 16 vCPUs (AMD EPYC).", "LAK single point with spin, and hyperfine couplings, in VASP (169 atoms): 3,006 s on 16 vCPUs (AMD EPYC).", "HSE06 single point with spin, and hyperfine couplings, in VASP (169 atoms): 4,194 s on 32 vCPUs (AMD EPYC)."]}